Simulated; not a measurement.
{"formula": "CoCr2Se3S", "space_group": "Cm", "property": "electric field gradients and quadrupole couplings", "method": {"name": "r²SCAN", "program": "dft", "known_error": "In our tests on 74 crystals, none a known magnet or with a U, 83 quadrupole couplings lay typically 10% from the measured ones, but small ones can be far off, and in four salts with nearly degenerate d orbitals Fe's Mössbauer splittings were mostly 1.6 to 3 times too large."}, "notes": ["The gradients are for atoms at rest. Vzz is the tensor's principal value of largest size. A coupling is the size of eQVzz/h, for the isotope's tabulated quadrupole moment Q (Stone, IAEA, INDC(NDS)-0833, 2021). A site's number counts its element's sites in the structure's order.", "The gradients are those of the magnetic state, whose order, uneven filling of the orbitals or slight distortion can give a site a gradient or an asymmetry that the structure's symmetry forbids. Where it makes a site's atoms differ, the largest is given. An NQR line leaves out the hyperfine field of that order, which would split it.", "The remaining notes are on the crystal's structure and ground state.", "r²SCAN's large moments can open a gap in a chalcogenide or pnictide of Fe, Co or Ni that is really a metal, as FeSe is, though a real gap may also be over twice as wide.", "r²SCAN can choose the wrong magnetic order, or give one to a crystal that really has none."], "caution": "Some of these results are doubtful; see the notes after them.", "structure": {"cell": {"a": 13.128, "b": 3.608, "c": 6.187, "beta": 118.71}, "sites": [["Co", "2a", 0, 0, 0], ["Cr", "2a", 0.2511, 0, 0.2605], ["Cr", "2a", 0.7366, 0, 0.6968], ["Se", "2a", 0.361, 0, 0.0139], ["Se", "2a", 0.6276, 0, 0.9507], ["Se", "2a", 0.8776, 0, 0.5347], ["S", "2a", 0.1249, 0, 0.4349]], "relaxed_in": "r²SCAN", "starting_structure": "a calculated one from the Materials Project"}, "values": {"sites": {"Co": {"Vzz_1e21_V_per_m2": 6.77, "asymmetry": 0.85, "Vzz_axis": "at 61° to its shortest bond (to S)", "isotope": "59Co", "quadrupole_coupling_size_MHz": 68.8, "highest_NQR_line_MHz": 13.6}, "Cr1": {"Vzz_1e21_V_per_m2": -0.71, "asymmetry": 0.07, "isotope": "53Cr", "quadrupole_coupling_size_MHz": 2.56, "highest_NQR_line_MHz": 1.28}, "Cr2": {"Vzz_1e21_V_per_m2": 0.21, "asymmetry": 0.58, "isotope": "53Cr", "quadrupole_coupling_size_MHz": 0.749, "highest_NQR_line_MHz": 0.395}, "Se1": {"Vzz_1e21_V_per_m2": 3.75, "asymmetry": 0.79}, "Se2": {"Vzz_1e21_V_per_m2": -3.95, "asymmetry": 0.85}, "Se3": {"Vzz_1e21_V_per_m2": 5.27, "asymmetry": 0.07}, "S": {"Vzz_1e21_V_per_m2": 2.67, "asymmetry": 0.5, "isotope": "33S", "quadrupole_coupling_size_MHz": 4.48, "highest_NQR_line_MHz": 2.33}}}, "ground_state": {"method": "r²SCAN", "program": "dft", "energy_above_hull_meV_per_atom": 43, "magnetic_order": "antiferromagnetic"}, "notes_on_the_results": {"notes": ["By Löwdin's projections, Co's d orbitals hold 7.54 electrons, and dxy + dx²−y² − (dxz + dyz)/2 − dz² is +0.27, with z along the axis of Vzz. These counts move charge from anions to cations, so they compare only between sites with like neighbours, and to about 0.03 electron. A positive imbalance makes Vzz more positive, but uneven p orbitals, which aren't counted, often outweigh it.", "Where the asymmetry is near 1, Vzz's sign and axis say little."]}, "run_times": {"this_property": ["r²SCAN single point with electric field gradients (14 atoms, 180 k-points, spin-polarised): 77 s on 16 vCPUs (AMD EPYC).", "r²SCAN single point (14 atoms, 180 k-points, spin-polarised): 80 s on 16 vCPUs (AMD EPYC).", "Together these used 42 vCPU-minutes."]}}